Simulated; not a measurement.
{"formula": "SrAu2Al3", "space_group": "C2/m", "property": "relaxed structure and formation energy", "method": {"name": "r²SCAN", "program": "our DFT code", "known_error": "On alloys and other crystals with few anions or none in our tests, it missed measured formation enthalpies by 0.05 eV per atom and volumes by 1.5% on average. Its competing phases and elements may have used any of our builds. Put on one zero, their energies agreed within 0.13 meV per atom in nine of ten, but about one magnetic run in fifty ended in another state."}, "notes": ["The values with spin–orbit coupling rest on a further run, with no atom moved. All the others leave it out. In our tests on six compounds, our DFT code and VASP differed by 0.01 eV per atom on average in the coupling's effect on the formation energy.", "The hull is built from a list of measured and predicted phases of these elements, in the same method. Most of those were relaxed by a learned potential and then loosely by DFT, which in a few left the potential's cell as it was.", "In our tests the cohesive energies of 22 transition metals missed by 0.4 eV per atom on average, and a compound carries its elements' errors in proportion.", "The states at the Fermi level are averaged over about 0.1 eV.", "A label such as Au1 counts that element's sites, in the structure's order.", "The formation energy is relative to fcc Sr (ferromagnetic in r²SCAN, unlike the real metal; the moments lower that metal by about 8 meV per Sr atom), fcc Au and fcc Al."], "values": {"formation_energy_eV_per_atom": -0.558, "energy_above_hull_meV_per_atom": 75, "cohesive_energy_eV_per_atom": 3.79, "band_gap_eV": 0.0, "states_at_fermi_level_per_eV_per_atom": 0.43, "unenhanced_sommerfeld_coefficient_mJ_per_K2_per_mol_of_atoms": 1.02, "density_g_per_cm3": 7.28, "volume_Å3_per_atom": 21.37, "magnetic_order": "none", "formation_energy_with_spin_orbit_eV_per_atom": -0.592, "band_gap_with_spin_orbit_eV": 0.0, "states_at_fermi_level_with_spin_orbit_per_eV_per_atom": 0.44, "dimensions_of_bonding": 3, "is_polar": false, "nearest_neighbours_Å": {"Au–Al": 2.5, "Sr–Au": 3.27}, "neighbours": {"Sr": "6 Au (2 at 3.27, 2 at 3.36 and 2 at 3.63 Å) and 7 Al at 3.28 to 3.58 Å", "Au1": "7 Al at 2.55 to 2.96 Å and 2 Sr at 3.63 Å", "Au2": "4 Al (1 at 2.50, 2 at 2.58 and 1 at 2.61 Å), 1 Au at 2.84 Å and 4 Sr (2 at 3.27 and 2 at 3.36 Å)", "Al1": "4 Au (2 at 2.58, 1 at 2.61 and 1 at 2.96 Å), 5 Al (1 at 2.80, 2 at 2.90 and 2 at 3.14 Å) and 2 Sr at 3.50 and 3.55 Å", "Al2": "4 Au (2 at 2.61 and 2 at 2.67 Å), 5 Al (1 at 2.87, 2 at 3.00 and 2 at 3.14 Å) and 2 Sr at 3.58 Å", "Al3": "3 Au (1 at 2.50 and 2 at 2.55 Å), 3 Al (1 at 2.87 and 2 at 2.90 Å) and 3 Sr (1 at 3.28 and 2 at 3.57 Å)"}, "lowest_mixture_of_other_formulas": [{"formula": "Sr4Au9Al13", "space_group": "P-6m2", "share_of_atoms": 0.722, "formation_energy_eV_per_atom": -0.638, "structure_is_by_analogy": true}, {"formula": "SrAuAl3", "space_group": "I4mm", "share_of_atoms": 0.139, "formation_energy_eV_per_atom": -0.539, "structure_is_by_analogy": true}, {"formula": "SrAu2Al2", "space_group": "I4/mmm", "share_of_atoms": 0.139, "formation_energy_eV_per_atom": -0.701, "structure_is_from": "OQMD"}], "energy_above_that_mixture_meV_per_atom": 75}, "structure": {"cell": {"a": 15.38, "b": 4.301, "c": 8.423, "beta": 112.97}, "sites": [["Sr", "4i", 0.147, 0, 0.0831], ["Au", "4i", 0.1708, 0, 0.6242], ["Au", "4i", 0.4864, 0, 0.8234], ["Al", "4i", 0.015, 0, 0.3466], ["Al", "4i", 0.3239, 0, 0.5602], ["Al", "4i", 0.3785, 0, 0.2707]], "relaxed_in": "r²SCAN", "before_relaxation": {"source": "a calculated one from the Alexandria database", "space_group": "C2/m", "cell": {"a": 15.595, "b": 4.32, "c": 8.458, "beta": 113.31}, "sites": [["Sr", "4i", 0.1481, 0, 0.0824], ["Au", "4i", 0.1747, 0, 0.6316], ["Au", "4i", 0.4849, 0, 0.8221], ["Al", "4i", 0.0174, 0, 0.35], ["Al", "4i", 0.3242, 0, 0.5595], ["Al", "4i", 0.3799, 0, 0.2696]]}}, "notes_on_the_results": {"notes": ["DFT reaches this structure both by itself and after a learned potential has taken the relaxation's first steps. No distortion of lower symmetry was looked for, except any that an order of spins or orbitals brings, so the crystal may be unstable against one.", "Another structure of this formula, one from Alexandria in space group C2/m too but with its atoms arranged differently, lies 49 meV per atom below the crystal. That structure has a formation energy of −0.607 eV per atom and 20.3 Å³ per atom, and is listed with 18 atoms in its primitive cell. On its own mesh of k-points, that structure's gap is zero in r²SCAN.", "No lower state came from starting with parallel spins."]}, "run_times": {"relaxation_and_ground_state": ["The learned potential PET-MAD, first guess at the structure, which DFT may not use (12 atoms): 15 s on 4 vCPUs (AMD EPYC).", "Our DFT code, r²SCAN single point, 4 runs (12 atoms): from 13 s (144 k-points, light settings) to 25 s (48 k-points, spin-polarised) on 4 vCPUs (Intel Xeon), summing to 77 s.", "Our DFT code, r²SCAN single point, 6 runs (12 atoms): from 7 s (135 k-points, spin-polarised, light settings) to 19 s (144 k-points, spin-polarised, light settings) on 16 vCPUs (Intel Xeon), summing to 81 s.", "Our DFT code, r²SCAN relaxation, 5 runs (12 atoms): from 7 s (60 k-points, 5 steps) to 50 s (384 k-points, 10 steps) on 16 vCPUs (Intel Xeon), summing to 2.0 min.", "Our DFT code, r²SCAN single point with band energies (12 atoms, 200 k-points, bands at 239 k-points): 15 s on 16 vCPUs (Intel Xeon).", "Our DFT code, r²SCAN single point with density of states (12 atoms, 80 k-points, 640-point k-mesh for the density of states): 22 s on 16 vCPUs (Intel Xeon).", "Our DFT code, r²SCAN+SOC single point with density of states (12 atoms, 80 k-points, 640-point k-mesh for the density of states): 37 s on 16 vCPUs (Intel Xeon).", "Together these used 79 vCPU-minutes."]}}